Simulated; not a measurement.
{"formula": "NaTbP2S6", "space_group": "P-1", "property": "Bader charges", "method": {"name": "r²SCAN, with Bader's analysis of the density", "program": "our DFT code", "known_error": "In our tests on ten compounds of lanthanides with 4f in the core, our DFT code's charge on the lanthanide was 0.03 to 0.08 e higher than VASP's, and no other element's differed by more."}, "notes": ["Sites are numbered by element in the order of the structure's list, and are given only where an element's atoms differ by 0.05 e or more.", "A Bader charge is not an oxidation state: in a salt it's usually smaller, and in an alloy it also counts how the atoms share the space.", "Our own script averages the atoms' charges, and gives any maximum of the density on a bond between two like atoms of a non-metal or metalloid to those atoms.", "The remaining notes are on the crystal's structure and ground state.", "Tb is calculated as trivalent, with its 4f electrons held in the core, so their moment and levels are left out. Its PAW file is pslibrary's, regenerated with an added f projector that was set by agreement with VASP.", "The gap in r²SCAN is usually too narrow, but the 4f levels that are left out, above all Pr's and Tb's, can really lie inside a wide gap, and make the real one narrower still."], "structure": {"cell": {"a": 6.945, "b": 7.171, "c": 9.165, "alpha": 87.12, "beta": 87.93, "gamma": 87.78}, "sites": [["Na", "2i", 0.0302, 0.1015, 0.223], ["Tb", "2i", 0.4789, 0.6186, 0.2484], ["P", "2i", 0.1474, 0.5393, 0.5289], ["P", "2i", 0.4344, 0.8925, 0.9356], ["S", "2i", 0.1456, 0.5346, 0.7497], ["S", "2i", 0.1957, 0.7889, 0.4285], ["S", "2i", 0.2068, 0.8008, 0.0599], ["S", "2i", 0.3327, 0.3368, 0.4525], ["S", "2i", 0.3574, 0.3168, 0.0618], ["S", "2i", 0.3724, 0.0181, 0.7412]], "relaxed_in": "r²SCAN", "starting_structure": "a calculated one from the Open Quantum Materials Database"}, "values": {"mean_charges_e": {"Na": 0.89, "Tb": 1.99, "P": 1.37, "S": -0.94}, "charges_of_unlike_sites_e": {"P1": 1.4, "P2": 1.34, "S1": -0.93, "S2": -0.98, "S3": -0.94, "S4": -0.91, "S5": -0.94, "S6": -0.92}, "mean_basin_volumes_Å3": {"Na": 10.3, "Tb": 16.3, "P": 10.6, "S": 30.0}}, "ground_state": {"method": "r²SCAN", "program": "our DFT code", "energy_above_hull_meV_per_atom": 0, "magnetic_order_without_4f_moments": "none"}, "run_times": {"this_property": ["Our DFT code, r²SCAN single point with Bader charges (20 atoms, 96 k-points): 21 s on 16 vCPUs (AMD EPYC)."]}}